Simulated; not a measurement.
{"formula": "LuFe2O4", "space_group": "C2/m", "property": "altermagnetism and spin splitting", "method": {"name": "r²SCAN+U (U = 2.5 eV on Fe)", "program": "dft", "known_error": "Its classing of a given order agreed with a second analysis for all 137 antiferromagnets in our tests, so it is as sure as the calculated order and structure."}, "notes": ["These values belong to the calculated collinear order, which may well not be the real one, and another order would have others.", "In the calculated order, spins are parallel out to 3.09 Å, and opposed in all of the Fe–Fe pairs at 3.12 Å and in 2/3 at 3.45 Å. The real crystal's pattern can be another.", "The remaining notes are on the crystal's structure and ground state.", "r²SCAN+U can choose the wrong magnetic order, or give one to a crystal that really has none.", "With a U, an order of the d orbitals can distort a crystal far more than it really does."], "caution": "The crystal's structure or ground state is in some doubt; see the notes after the results.", "structure": {"cell": {"a": 5.972, "b": 3.451, "c": 8.577, "beta": 103}, "sites": [["Lu", "2a", 0, 0, 0], ["Fe", "4i", 0.2152, 0, 0.6418], ["O", "4i", 0.1294, 0, 0.3851], ["O", "4i", 0.2938, 0, 0.877]], "relaxed_in": "r²SCAN+U (U = 2.5 eV on Fe)", "starting_structure": "a calculated one from the Materials Project"}, "values": {"is_altermagnet": false, "largest_spin_moment_within_a_sphere_μB": 3.63}, "ground_state": {"method": "r²SCAN+U", "program": "dft", "energy_above_hull_meV_per_atom": 52, "magnetic_order": "antiferromagnetic"}, "notes_on_the_results": {"notes": ["It isn't an altermagnet, since a translation takes one spin's atoms to the other's, which makes the two spins' bands the same at every k-point. None of the orders that were searched is one.", "The remaining notes are on the crystal's structure and ground state.", "The crystal's structure is within 0.1 Å of space group R-3m.", "The crystal's relaxation began in space group R-3m with 7 atoms in the primitive cell, and didn't keep that symmetry.", "Another structure of this formula, one from the Materials Project in space group P-1, lies 31 meV per atom below the crystal.", "The lowest calculated mixture of competing phases rests on the fitted energy of Fe, with which that metal's compounds are usually off by 0.1 eV for each of its atoms, and seldom by over 0.3. Alloys and other metal-rich compounds of Fe are left out in r²SCAN+U, and one of them might lower the mixture.", "The crystal comes out as a metal with its U, which suits insulators: a U favours moments, and an order of charges or orbitals that would open a gap can be missed."]}}